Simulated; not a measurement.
{"formula": "Ga4Sb3As", "space_group": "P-43m", "property": "dielectric response", "method": {"name": "r²SCAN perturbation theory for the field, and r²SCAN+rVV10 finite displacements for the vibrations, at 0 K", "program": "dft", "known_error": "In our tests against measurements, in r²SCAN, electronic permittivities of main-group and closed-shell compounds were typically 4% too high (65 crystals), and static ones under 20 were 4% off (85, mostly measured at room temperature)."}, "notes": ["The indices and the reflectance, at normal incidence, hold well below the gap and above the vibrations, and the polarisability is by Clausius and Mossotti's relation.", "Tensors have x along a and y in the plane of a and b, and a Born tensor is that of the atom at its site's listed position, with a row for each direction of the field.", "The listed frequencies are harmonic, at Γ and transverse, with each degenerate set given once. Stability away from Γ wasn't calculated.", "The static permittivity is for a cell that keeps its shape, so it leaves out any part from a piezoelectric strain.", "The remaining notes are on the crystal's structure and ground state.", "With spin–orbit coupling a gap in r²SCAN+rVV10 is usually too narrow, so it needn't be nearer the real one than the gap without."], "caution": "Some of these results are doubtful; see the notes after them.", "values": {"static_permittivity": 16.4, "electronic_permittivity": 15.0, "ionic_permittivity": 1.43, "refractive_index": 3.87, "principal_refractive_indices": [3.87, 3.87, 3.87], "birefringence": 0.0, "reflectance_below_the_gap": 0.347, "electronic_polarisability_Å3_per_formula_unit": 42.3, "static_permittivity_tensor": [[16.4, 0, 0], [0, 16.4, 0], [0, 0, 16.4]], "electronic_permittivity_tensor": [[15.0, 0, 0], [0, 15.0, 0], [0, 0, 15.0]], "born_charges_e": [{"site": "Ga", "mean": 1.84, "tensor": [[1.84, 0.06, 0.06], [0.06, 1.84, 0.06], [0.06, 0.06, 1.84]]}, {"site": "Sb", "mean": -1.71, "tensor": [[-1.19, 0, 0], [0, -1.97, 0], [0, 0, -1.97]]}, {"site": "As", "mean": -2.24}], "infrared_active_frequencies_cm-1": [62, 175, 219, 237], "permittivity_that_each_adds": [0.04, 0.03, 0.04, 1.32], "other_optical_frequencies_cm-1": [60, 209, 215, 218], "highest_polar_longitudinal_frequency_cm-1": 247}, "measured": ["Measured on GaAs0.25Sb0.75 (alloy): electronic permittivity 12.1 (film, 77 K, spectral thermal emittance).", "Measured on GaAs0.25Sb0.75 (alloy): static permittivity 13.6 (film, 77 K, spectral thermal emittance)."], "structure": {"cell": {"a": 5.993}, "sites": [["Ga", "4e", 0.241, 0.241, 0.241], ["Sb", "3c", 0, 0.5, 0.5], ["As", "1a", 0, 0, 0]], "relaxed_in": "r²SCAN+rVV10", "starting_structure": "an ordered model of a disordered alloy, made by putting other elements into a structure from the Materials Project or the Crystallography Open Database and relaxing it with the learned potential PET-OMat"}, "ground_state": {"method": "r²SCAN+rVV10", "program": "dft", "energy_above_hull_meV_per_atom": 24, "magnetic_order": "none"}, "notes_on_the_results": {"notes": ["The least direct gap is only 0.36 eV in r²SCAN, whose gaps are usually too narrow, so the electronic permittivity and the figures that follow from it may be too large. In our tests r²SCAN's ε∞ was 7% above measurement in GaAs, but 29% in Cu₂O, whose band edge has d states.", "Of the 1.43 that the ions add to the mean permittivity, 1.32 comes from the vibration at 237 cm⁻¹ (kinetic energy 55% Ga, 31% As and 15% Sb). The polar vibrations' mean frequency, weighted by what each adds and taken over inverse squares, is 234 cm⁻¹. That leaves out those under 175 cm⁻¹, which together add only 0.04.", "The lowest optical vibration's kinetic energy is 58% Sb and 42% Ga, and the highest one's 55% Ga, 31% As and 15% Sb.", "Spin–orbit coupling closes the gap in r²SCAN+rVV10, so these values, which leave it out, may be far off.", "With so narrow a gap the electronic permittivity can be far off.", "The remaining notes are on the crystal's structure and ground state.", "In r²SCAN+rVV10, a gap as narrow as this crystal's is often half the real one, or less."]}, "run_times": {"this_property": ["r²SCAN+rVV10 finite-difference Γ-point phonons with their ground state (8 atoms, 256 k-points): 36 s on 16 vCPUs (AMD EPYC).", "r²SCAN DFPT permittivity and Born charges with their ground state (8 atoms, 256 k-points, 256-point k-mesh for the density and further k-points of its own for the field's response): 31 s on 16 vCPUs (AMD EPYC).", "Together these used 18 vCPU-minutes."]}}